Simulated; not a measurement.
{"formula": "Sr3LaMn4O12", "space_group": "Im-3m", "property": "band gap", "method": {"name": "HSE06, without phonons or spin–orbit coupling", "program": "dft", "known_error": "In our tests HSE06 left no gap in two magnets that are measured to have one of about 1 eV or more."}, "notes": ["The calculation keeps the crystal's symmetry, so it could miss a gap that needs orbitals or charges to order, or atoms to pair.", "The remaining notes are on the crystal's structure and ground state.", "r²SCAN+U can choose the wrong magnetic order, or give one to a crystal that really has none."], "caution": "Some of these results are doubtful; see the notes after them.", "values": {"band_gap_eV": 0.0, "sizes_of_the_largest_moments_within_atomic_spheres_μB": {"Mn": 2.84}}, "structure": {"cell": {"a": 7.665}, "sites": [["Sr", "6b", 0, 0.5, 0.5], ["La", "2a", 0, 0, 0], ["Mn", "8c", 0.25, 0.25, 0.25], ["O", "24h", 0, 0.2467, 0.2467]], "relaxed_in": "r²SCAN+U (U = 1.7 eV on Mn)", "starting_structure": "a calculated one from the Alexandria database"}, "ground_state": {"method": "r²SCAN+U", "program": "dft", "energy_above_hull_meV_per_atom": 10, "band_gap_eV": 0.0, "magnetic_order": "antiferromagnetic", "kind_of_order_is_decided_in_this_method": false}, "notes_on_the_results": {"notes": ["Those differ slightly, which adds to the error of any difference between the runs, and can by itself fail a check.", "The remaining notes are on the crystal's structure and ground state.", "The magnetic order is undecided, since the lowest states are too close to rank with confidence.", "In its magnetic order, a distortion strains the crystal by up to 1.2%, which is averaged out in the structure that is given.", "The crystal comes out as a metal with its U, which suits insulators: a U favours moments, and an order of charges or orbitals that would open a gap can be missed."]}, "run_times": {"this_property": ["HSE06 single point with band energies, 2 runs (40 atoms, 36 k-points, bands at 7 k-points, spin-polarised): 2.4 to 3.0 min each on 32 vCPUs (Intel Xeon).", "PBEsol+U single point (40 atoms, 8 k-points, spin-polarised): 40 s on 4 vCPUs (Intel Xeon).", "PBEsol+U search for the lowest filling of the orbitals (40 atoms, 8 k-points, spin-polarised, light settings): 6.5 min on 4 vCPUs (Intel Xeon).", "PBEsol+U single point (40 atoms, 8 k-points, spin-polarised): 28 s on 4 vCPUs (Intel Xeon).", "Together these used 3.4 vCPU-hours."]}}